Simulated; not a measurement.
{"formula": "Ba5Si8O21", "space_group": "C2/c", "property": "refractive index and optical absorption", "method": {"name": "r²SCAN by independent particles, moved to HSE06's gap, without excitons, local fields, phonons or spin–orbit coupling", "program": "dft", "known_error": "In our tests on 54 crystals with direct gaps over 1.2 eV, it missed the refractive index measured below the gap by 3% on average, while Abbe numbers were about a quarter too high, and absorption near the edge was often only half the measured."}, "notes": ["The onsets share the error of HSE06's gap. In our tests on 19 crystals other than halides to which it gave over 6 eV, HSE06 missed the measured gap, mostly an edge of absorption, by 0.65 eV on average, and was usually too narrow.", "The remaining notes are on the crystal's structure and ground state.", "The gap in r²SCAN is typically 20 to 30% too narrow, by our tests."], "values": {"refractive_index_at_long_wavelengths": 1.62, "electronic_permittivity": 2.61, "refractive_index_at_589_nm": 1.63, "refractive_index_at_589_nm_by_polarisation": {"along b": 1.62, "at 3° from a": 1.62, "nearly perpendicular to the ab plane": 1.64}, "birefringence_at_long_wavelengths": 0.022, "birefringence_at_589_nm": 0.023, "abbe_number": 68, "onset_of_direct_absorption_at_1_per_μm_eV": 6.92, "onset_above_band_gap_eV": 0.62, "onset_of_direct_absorption_at_10_per_μm_eV": 8.02, "direct_absorption_at_589_nm_per_μm": 0, "efficiency_of_an_ideal_solar_cell_0.5_μm_thick_by_direct_absorption_percent": 0.0}, "structure": {"cell": {"a": 32.902, "b": 4.706, "c": 13.919, "beta": 98.02}, "sites": [["Ba", "4a", 0, 0, 0], ["Ba", "8f", 0.1119, 0.4835, 0.4445], ["Ba", "8f", 0.2181, 0.02, 0.8836], ["Si", "8f", 0.0494, 0.0774, 0.777], ["Si", "8f", 0.0714, 0.4271, 0.1608], ["Si", "8f", 0.1651, 0.4393, 0.209], ["Si", "8f", 0.193, 0.0592, 0.6012], ["O", "4e", 0, 0.9452, 0.25], ["O", "8f", 0.0435, 0.5032, 0.0624], ["O", "8f", 0.0627, 0.4083, 0.7598], ["O", "8f", 0.0649, 0.0086, 0.3859], ["O", "8f", 0.0676, 0.0921, 0.1896], ["O", "8f", 0.1194, 0.4802, 0.1466], ["O", "8f", 0.1599, -0.0234, 0.0062], ["O", "8f", 0.1677, 0.5139, 0.3204], ["O", "8f", 0.18, 0.1109, 0.1971], ["O", "8f", 0.1957, 0.3882, 0.6458], ["O", "8f", 0.2388, -0.0089, 0.581]], "relaxed_in": "r²SCAN", "starting_structure": "a measured one from the Crystallography Open Database"}, "ground_state": {"method": "r²SCAN", "program": "dft", "energy_above_hull_meV_per_atom": 4, "magnetic_order": "none"}, "notes_on_the_results": {"notes": ["Every transition is moved up by 1.08 eV, which makes the least direct gap 6.30 eV, as in HSE06. That is also its band gap.", "The transition across r²SCAN's least direct gap, at Γ, is weak: its Kane energy 2|p|²/m is 0.31 eV, as a mean over polarisations. The first transition at that point whose mean Kane energy is 1 eV or more lies 1.54 eV higher.", "Direct absorption that is under 1 per μm, but can still matter in a thick piece, begins at the least direct gap of 6.30 eV.", "Some polarisation reaches 1 per μm at 6.54 eV, and at 7.27 eV all of them do, a spread of 0.73 eV. The first polarisation lies at 23° from a and the last perpendicular to the ab plane, 65° apart.", "Up to 13 eV, the mean ε₂, smoothed, has peaks of 2.7 at 9.8 eV and 2.8 at 11.5 eV."]}, "run_times": {"this_property": ["HSE06 single point (68 atoms, 10 k-points): 42 s on 32 vCPUs (AMD EPYC).", "r²SCAN single point with independent-particle optics, 2 runs (68 atoms, 20 k-points): 36 s (1 k-point for the optics, 184 empty bands) and 26 min (268 empty bands) on 16 vCPUs (AMD EPYC).", "Together these used 7.4 vCPU-hours."]}}